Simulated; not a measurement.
{"formula": "Cs3Nb2AsSe11", "space_group": "Cc", "property": "relaxed structure and ground state", "method": {"name": "PBE", "program": "dft", "in_general": "The crystal is relaxed with density functional theory in a plane-wave PAW code, using PBE, a GGA functional, with spin. DFT starts from a learned potential's guess (PET-MAD or PET-OMat) where that lies near the starting structure, and from the starting structure too where the guess goes far. A few collinear magnetic orders are tried wherever a moment survives, and the relaxation keeps the starting symmetry unless such an order lowers it. All this is at 0 K, for perfectly ordered crystals, without zero-point energy, spin–orbit coupling, a Hubbard U or long-range dispersion forces."}, "structure": {"cell": {"a": 15.591, "b": 14.461, "c": 10.457, "beta": 96.53}, "sites": [["Cs", "4a", 0, 0.0704, 0], ["Cs", "4a", 0.1121, 0.4174, 0.7616], ["Cs", "4a", 0.2519, 0.0745, 0.6621], ["Nb", "4a", 0.1971, 0.2322, 0.2718], ["Nb", "4a", 0.3805, 0.3025, 0.0892], ["As", "4a", 0.4635, 0.1716, 0.8312], ["Se", "4a", 0.0255, 0.1638, 0.6678], ["Se", "4a", 0.0926, 0.3049, 0.0891], ["Se", "4a", 0.112, 0.3356, 0.4262], ["Se", "4a", 0.1353, 0.0899, 0.3269], ["Se", "4a", 0.21, 0.2136, 0.0234], ["Se", "4a", 0.2962, 0.4547, 0.0308], ["Se", "4a", 0.2985, 0.4003, 0.2465], ["Se", "4a", 0.3156, 0.2622, 0.4664], ["Se", "4a", 0.363, 0.1802, 0.2874], ["Se", "4a", 0.3911, 0.1219, 0.0188], ["Se", "4a", 0.4, 0.3223, 0.8421]], "relaxed_in": "PBE", "starting_structure": "a measured one from the Crystallography Open Database", "before_relaxation": {"space_group": "Cc", "cell": {"a": 15.254, "b": 13.748, "c": 10.187, "beta": 98.37}, "sites": [["Cs", "4a", 0, 0.0683, 0], ["Cs", "4a", 0.1088, 0.4239, 0.7581], ["Cs", "4a", 0.2521, 0.0761, 0.6726], ["Nb", "4a", 0.1986, 0.2302, 0.2736], ["Nb", "4a", 0.3805, 0.2973, 0.0875], ["As", "4a", 0.4662, 0.1649, 0.8272], ["Se", "4a", 0.0277, 0.1669, 0.6697], ["Se", "4a", 0.0895, 0.3078, 0.084], ["Se", "4a", 0.1156, 0.336, 0.4323], ["Se", "4a", 0.1316, 0.0873, 0.3293], ["Se", "4a", 0.2045, 0.2109, 0.0186], ["Se", "4a", 0.2949, 0.4583, 0.0279], ["Se", "4a", 0.3017, 0.4036, 0.2461], ["Se", "4a", 0.3247, 0.2558, 0.4738], ["Se", "4a", 0.3655, 0.17, 0.2918], ["Se", "4a", 0.3957, 0.1104, 0.0126], ["Se", "4a", 0.3973, 0.3198, 0.8341]]}}, "values": {"volume_Å3_per_atom": 34.45, "density_g_per_cm3": 4.33, "formation_energy_eV_per_atom": -0.778, "band_gap_eV": 1.18, "least_direct_gap_eV": 1.27, "magnetic_order": "none"}, "measured": ["Measured at an unlisted temperature: a = 15.254 Å, b = 13.748 Å, c = 10.187 Å and β = 98.37° (Do and Kanatzidis, Journal of Alloys and Compounds 381, 41, 2004; COD 1536475). The relaxed volume is 10.8% larger. In the measured cell, the relaxed fractional coordinates put every atom within 0.19 Å of its measured place. One Cs atom's nearest As in the measured crystal lies at 4.08 Å, and in the relaxed one those two lie 4.45 Å apart. Either the calculation or the measurement may be at fault, since published coordinates are often much less sure than the cell."], "notes_on_the_results": {"notes": ["Relaxed Cs₃Nb₂AsSe₁₁: space group Cc, 34 atoms in the primitive cell, 34.45 Å³ per atom, 4.33 g/cm³", "Neighbours: Cs1 has 11 Se at 3.64 to 4.35 Å [1 more Se at 4.63 Å]. Cs2 has 11 Se at 3.70 to 4.40 Å and 1 As at 4.45 Å [1 more Se at 4.68 Å]. Cs3 has 10 Se at 3.55 to 4.55 Å and 1 As at 3.83 Å [1 more Se at 4.72 Å]. Nb1 has 7 Se at 2.37 to 2.93 Å [distorted NbSe₇ pentagonal bipyramid]. Nb2 has 7 Se at 2.37 to 2.96 Å [distorted NbSe₇ pentagonal bipyramid]. As has 3 Se (1 at 2.40, 1 at 2.42 and 1 at 2.48 Å) and 2 Cs at 3.83 and 4.45 Å. Se1 and Se4 have 1 Nb at 2.37 Å and 4 Cs at 3.55 to 3.99 Å. Se2 and Se6 have 1 Se at 2.39 to 2.42 Å, 1 Nb at 2.59 to 2.60 Å (Se–Se–Nb 63 to 64°) and 3 Cs (2 at 3.64 to 3.83 and 1 at 4.37 to 4.40 Å). Se3 has 1 As at 2.42 Å, 1 Nb at 2.66 Å (As–Se–Nb 104°) and 2 Cs at 3.70 and 3.97 Å. Se5 has 1 Se at 2.42 Å, 2 Nb at 2.64 and 2.96 Å and 4 Cs at 3.86 to 4.44 Å. Se7 has 1 Se at 2.39 Å, 2 Nb at 2.61 and 2.93 Å and 2 Cs at 3.90 and 3.94 Å. Se8 has 1 Se at 2.40 Å, 1 Nb at 2.62 Å (Se–Se–Nb 64°) and 2 Cs at 3.61 and 3.74 Å. Se9 has 1 Se at 2.40 Å, 2 Nb at 2.68 and 2.76 Å and 2 Cs at 4.17 and 4.21 Å. Se10 has 1 As at 2.48 Å, 1 Nb at 2.72 Å (As–Se–Nb 89°) and 3 Cs (1 at 3.97, 1 at 4.08 and 1 at 4.15 Å). Se11 has 1 As at 2.40 Å, 1 Nb at 2.65 Å (As–Se–Nb 92°) and 2 Cs at 4.18 and 4.35 Å. The shortest Nb–Nb distance is 3.76 Å.", "Formation energy: −0.778 eV per atom, from bcc Cs (space group Im-3m), bcc Nb (space group Im-3m), grey As (space group R-3m) and trigonal Se (space group P3_121).", "Magnetism: no moments survive from a start with parallel spins.", "Band gap (PBE): 1.18 eV, indirect, from Γ to a point near k = (0.96, 0, −0.45). The least direct gap is 1.27 eV, at a point near k = (0.91, 0, −0.43). Here k is in the reciprocal axes of the conventional cell."]}, "run_times": {"this_calculation": ["The learned potential PET-MAD, first guess at the structure, which DFT may not use (34 atoms): 17 s on 4 vCPUs (AMD EPYC).", "PBE single point, 2 runs (34 atoms): 33 s (12 k-points, spin-polarised) and 79 s (36 k-points) on 16 vCPUs.", "PBE relaxation (34 atoms, 12 k-points, 10 steps): 40 s on 16 vCPUs (AMD EPYC).", "PBE single point with band energies, 3 runs (34 atoms, 12 k-points): from 53 s (bands at 30 k-points) to 63 s (bands at 21 k-points) on 16 vCPUs, summing to 2.8 min.", "Together these used 87 vCPU-minutes."]}}